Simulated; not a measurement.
{"film": "amorphous In–Ga oxide (In:Ga = 1:5)", "defect": "one H in an oxygen vacancy", "method": "Plane-wave PAW DFT in VASP 6.6.1, with the potentials In_d, Ga_d_GW, Zn, O and H, at 450 eV, in a periodic amorphous cell of about 72 metal atoms, made self-consistent at the one k-point (¼, ¼, ¼). Each run begins with a rough one in PBEsol, which in a charged cell gives a BRMIX warning, as it starts from neutral atoms. Every run is a single point at a structure that r²SCAN relaxed in our DFT code, in a cell that a learned potential had quenched. A defect's structure is a minimum from a search about one site. It needn't be the lowest there, nor its charge the stable one. The cell has one defect for about 100 O, and a uniform background cancels any charge. Its O are matched to the perfect film's by the least movement, which also names any vacant site, and a distance from the defect is from the nearest of that site and its H. r²SCAN and LAK are meta-GGAs, and HSE06 is a screened hybrid. A quadrupole coupling, as NMR sees it, is C_Q = eQV_zz/h, where V_zz is the largest principal value in size of the electric field gradient at the nucleus, with the atoms at rest and no spin. η is that tensor's asymmetry, from 0 to 1, and near 1 the sign of C_Q means little. Q is 2.85783 for ²H, −25.58 for ¹⁷O, 772 for ¹¹⁵In, 107 for ⁷¹Ga and 122 for ⁶⁷Zn, in mb (Pyykkö, Mol. Phys. 116, 1328, 2018), the last good to 8%. The cores are frozen, so their polarisation is left out. The atoms described are any H, any hydroxyl's O, the nearest metal to any H on metal and, where electrons are trapped, the nearby metal or pair of metals whose spheres gain most s electrons in r²SCAN. Beside an H, those must also match the metals that hold the electrons in our DFT code. If that leaves no O or no metal, the most changed one is added, which is that within 4 Å whose 1s level the defect moves most, up or down. In, Ga and Zn count as bonded to O within 2.65, 2.35 and 2.5 Å, and to H within 2.45, 2.2 and 2.25, and H to O within 1.3.", "film's_making": "The film is modelled by 8 cubic, periodic and stoichiometric cells of 180 atoms, with no surface and no hydrogen of their own. A learned potential cooled each from a melt, at 10 K/ps from 1,900 to 700 K, at no pressure. r²SCAN relaxed the cells to zero pressure, though a cube keeps a shear stress of about 1 GPa, and aged them: it put a vacancy (neutral, and +2) or a proton at each O, or a hydride beside each metal atom, relaxed, undid that and relaxed again, and kept any form that was over 0.04 eV lower with no O–O or metal–metal bond. A wider search can still find lower ones. A sputtered or ALD film isn't made so, and its structure may differ.", "known_errors": "Against PySCF's r²SCAN with all electrons in 11 small molecules, the gradients at In, Ga and Zn were on average 10 to 12% too small with the usual potentials, and 2 to 4% with semicore ones, which free the next s and p shells. With either they were about 4% too small at O, and 3% too large at H. In four cells of amorphous InGaZnO₄, semicore potentials raised In's by 10%, Ga's by 9% and Zn's by 4%. No value here is corrected for that. In five defects' cells with the usual potentials, a cutoff of 600 eV or four k-points moved an element's in r²SCAN by under 1% on average. No larger cell was tried, and no second code has repeated a film.", "lab_check": "Against seven measured couplings of Zn, Ga and O in crystalline oxides and hydroxides, r²SCAN's median miss was 20%, which misses our bar of 15%, LAK's 20% and HSE06's 18%. r²SCAN's were 20 to 26% too small at three Ga, 43% at the one Zn, and up to 17% too large at three O. With semicore potentials, which we tried afterwards, its median miss was 18%. We found none at In or H, or in a film.", "series": "Quadrupole couplings: single H atoms in oxygen vacancies in amorphous In–Ga oxide (In:Ga = 1:5)", "cell": {"name": "cell 8, site 131", "atoms_with_no_defect": "In12 Ga60 O108", "side_Å": 12.98, "film's_density_g/cm³": 5.5}, "charge": "−1", "hydrogen_is": "H on metal", "metals_about_the_vacant_site_in_the_perfect_film": "Ga3", "atoms_within_4_Å_of_the_defect_or_described_below,_by_their_numbers_in_this_cell,_xyz_in_Å": "the vacant site: 0.22 0.32 0.29; H 179: 0.00 0.00 0.00; Ga 55: 0.00 0.50 -1.50; Ga 42: 0.77 -0.78 1.35; O 170: 0.71 0.95 2.07; O 145: 1.59 1.75 -0.87; O 98: -2.14 -0.21 1.04; O 117: 0.93 -2.22 -0.12; Ga 48: 1.56 2.28 0.99; O 100: -1.47 -0.89 -1.85; O 85: -1.15 2.00 -1.75; O 73: 2.61 -1.06 1.39; Ga 68: -2.86 -0.89 -0.60; O 96: 0.02 3.37 0.67; O 142: 1.13 -0.04 -2.88; O 110: -0.04 -1.71 2.73; Ga 12: 2.79 -2.27 -0.14; In 10: -2.01 -2.15 2.09; Ga 50: -0.25 -3.60 -0.37; Ga 37: -2.69 0.93 2.38; Ga 40: -0.78 3.65 -0.95; O 165: 3.61 -1.01 -1.29; In 1: 0.10 1.78 4.02; Ga 65: 2.85 2.80 3.05", "about_this_form": ["Its H is bonded as at charge +1, and metals nearby trap the two further electrons. Except in Ga-rich films with no In, such forms nearly always lie over their site's form at +1 in HSE06, even with the Fermi level at the conduction edge."], "nuclei": [{"nucleus": "²H of atom 179", "is": "an H on metal", "neighbours_(and_how_many_O_each_metal_has)": "Ga at 1.58 Å (4 O), Ga at 1.74 Å (4 O); nearest O at 2.38 and 2.39 Å", "C_Q_MHz": {"r²SCAN": 0.112, "LAK": 0.116, "HSE06": 0.116}, "η": {"r²SCAN": 0.04, "LAK": 0.04, "HSE06": 0.04}}, {"nucleus": "¹⁷O of atom 170", "is": "the most changed O within 4 Å", "neighbours_(and_how_many_O_each_metal_has)": "Ga at 1.87 Å (4 O), Ga at 1.91 Å (3 O), In at 2.20 Å (6 O)", "from_the_defect_Å": 1.95, "in_the_perfect_film": "Ga at 1.79 Å (4 O), Ga at 1.88 Å (4 O), In at 2.34 Å (6 O)", "moved_from_there_Å": 1.3, "in_the_perfect_film_in_r²SCAN": {"C_Q_MHz": 5.32, "η": 0.6}, "C_Q_MHz": {"r²SCAN": 4.97, "LAK": 4.65, "HSE06": 5.2}, "η": {"r²SCAN": 0.31, "LAK": 0.3, "HSE06": 0.33}}, {"nucleus": "⁷¹Ga of atom 55", "is": "the nearest metal to an H on metal", "neighbours": "O at 1.86, 1.91, 2.06 and 2.12 Å; H at 1.58 Å; nearest metal Ga at 3.17 Å", "from_the_defect_Å": 1.58, "in_the_perfect_film": "O at 1.86, 1.87, 1.91 and 1.92 Å; nearest metal Ga at 2.93 Å", "moved_from_there_Å": 0.13, "in_the_perfect_film_in_r²SCAN": {"C_Q_MHz": -11.6, "η": 0.53}, "C_Q_MHz": {"r²SCAN": -17.7, "LAK": -17.7, "HSE06": -17.9}, "η": {"r²SCAN": 0.75, "LAK": 0.78, "HSE06": 0.77}}, {"nucleus": "⁷¹Ga of atom 48", "is": "a metal with a share of the trapped electrons", "neighbours": "O at 1.91, 1.91 and 1.94 Å; nearest metal Ga at 2.49 Å", "from_the_defect_Å": 2.48, "in_the_perfect_film": "O at 1.79, 1.82, 1.85 and 1.87 Å; nearest metal Ga at 2.93 Å", "moved_from_there_Å": 0.64, "s_electrons_gained_in_r²SCAN": 0.1, "in_the_perfect_film_in_r²SCAN": {"C_Q_MHz": -26.8, "η": 0.74}, "C_Q_MHz": {"r²SCAN": -22.0, "LAK": -23.4, "HSE06": -23.3}, "η": {"r²SCAN": 0.75, "LAK": 0.7, "HSE06": 0.71}}, {"nucleus": "⁷¹Ga of atom 65", "is": "a metal with a share of the trapped electrons", "neighbours": "O at 1.89, 1.89 and 1.94 Å; nearest metal Ga at 2.49 Å", "from_the_defect_Å": 4.55, "in_the_perfect_film": "O at 1.84, 1.85, 1.88 and 1.88 Å; nearest metal In at 2.97 Å", "moved_from_there_Å": 0.41, "s_electrons_gained_in_r²SCAN": 0.09, "in_the_perfect_film_in_r²SCAN": {"C_Q_MHz": 10.8, "η": 0.75}, "C_Q_MHz": {"r²SCAN": 15.7, "LAK": 16.4, "HSE06": 16.2}, "η": {"r²SCAN": 0.58, "LAK": 0.66, "HSE06": 0.62}}], "other_atoms_within_4_Å": {"columns": "the atom (and its neighbours), its distance from the defect in Å, C_Q in MHz in the perfect film in r²SCAN, the same here in r²SCAN, LAK and HSE06, and η here in r²SCAN", "rows": ["Ga 42 (4 O and 1 H, was 4 O) 1.63 17.2 12.2 12.2 13.0 0.35", "O 145 (Ga3, was Ga2) 2.30 -5.01 5.33 4.98 5.54 0.65", "O 98 (InGa2) 2.38 -4.78 4.63 4.36 4.78 0.91", "O 117 (Ga3) 2.41 5.33 5.60 5.22 5.78 0.51", "O 100 (Ga3) 2.53 5.70 5.70 5.35 5.90 0.24", "O 85 (InGa2) 2.89 5.42 5.39 5.00 5.65 0.35", "O 73 (Ga3) 2.97 5.28 4.92 4.53 5.18 0.47", "Ga 68 (5 O) 3.05 13.5 12.3 12.3 12.6 0.96", "O 96 (Ga3) 3.07 5.05 4.96 4.54 5.22 0.13", "O 142 (Ga3) 3.10 6.41 6.10 5.72 6.31 0.30", "O 110 (InGa2) 3.19 7.27 7.60 7.22 7.78 0.24", "Ga 12 (5 O) 3.60 -13.1 -16.6 -16.6 -17.3 0.57", "In 10 (6 O, was 5 O) 3.61 252 191 190 201 0.48", "Ga 50 (4 O) 3.63 20.3 23.0 23.1 23.8 0.22", "Ga 37 (4 O) 3.63 33.9 33.0 32.9 34.0 0.54", "Ga 40 (4 O) 3.69 -19.3 15.8 -15.7 -16.5 0.99", "O 165 (InGa2) 3.97 5.98 5.96 5.58 6.17 0.35", "In 1 (6 O) 4.00 236 212 209 219 0.94"]}, "run_times": ["r²SCAN ground state, with core levels and field gradients, in VASP, 2 runs (180 atoms): 571 to 735 s each on 16 vCPUs (Intel Xeon).", "LAK ground state, with core levels and field gradients, in VASP (180 atoms): 863 s on 16 vCPUs (AMD EPYC).", "HSE06 ground state, with core levels and field gradients, in VASP (180 atoms): 3,443 s on 16 vCPUs (AMD EPYC)."]}